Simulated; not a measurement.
{"formula": "HfB12", "space_group": "Fm-3m", "property": "dilute substitutional solute", "of": {"solute": "Zn"}, "method": {"name": "r²SCAN supercell, relaxed in a fixed cell and corrected for its strain", "program": "dft", "known_error": "In pure non-magnetic metals, plain r²SCAN missed 22 measured heats of solution by 0.13 eV on average and up to 0.5, 32 changes of volume by 0.6 Å³ and up to 3.8, with transition metals' the worst, and 18 bindings with a vacancy by 0.07 eV and up to 0.2, and all three heats at saturation were 0.3 to 0.7 eV too high; no compound was checked."}, "notes": ["One atom of Zn took the place of one of Hf or B in a supercell of 104 atoms that repeats every 10.4 Å, and the atoms were relaxed in the fixed cell. Each of two unlike sites was calculated.", "The values leave out spin–orbit coupling."], "caution": "Some of these results are doubtful; see the notes after them.", "values": {"replaces": "Hf", "heat_of_solution_from_its_element_eV": 1.89, "chemical_potential_of_the_replaced_atom_for_that_heat_from_its_element_eV": -3.21, "heat_of_solution_at_saturation_eV": 1.89, "change_of_volume_Å3_per_solute_atom": 3.0, "strongest_binding_with_a_neighbouring_vacancy_eV": null}, "structure": {"cell": {"a": 7.373}, "sites": [["Hf", "4a", 0, 0, 0], ["B", "48i", 0.5, 0.1698, 0.1698]], "relaxed_in": "r²SCAN", "starting_structure": "a calculated one from the Materials Project"}, "ground_state": {"method": "r²SCAN", "program": "dft", "energy_above_hull_meV_per_atom": 52, "magnetic_order": "none"}, "notes_on_the_results": {"notes": ["With a lone vacancy of B, a check fails. It seems to shift the Fermi level of so small a supercell, which can make its energy far too high. So any figure below for the binding energy is only as calculated, and doesn't count as a value.", "Its heat of solution on Hf is 1.89 eV, counted from hcp Zn (space group P6_3/mmc). By these energies the host lies above a mixture of other phases, and so can't grow in equilibrium. The conditions that those would set stand in for its growth, with a chemical potential, counted from the element at 0 K, of −3.21 eV for Hf. The heat would be 2.51 eV on B. None of the compounds of Zn that were calculated would form first in that growth, so the heat at saturation is the same. The higher the heat at saturation, the less dissolves. The host lies 52 meV per atom above its competing phases of other formulas, and is taken as level with them for the chemical potentials, which is a convention: setting them by the host and some of those phases could move a heat by many times that much.", "With the Zn on Hf, relaxing moves the nearest atoms: 24 B by 0.01 Å outwards on average. The Zn ends 0.56 Å off the site, and as nearest neighbours has 12 B at 2.36 to 2.68 Å. By the cell's stress and the host's bulk modulus, each atom of Zn would swell the crystal by 3.0 Å³, or 39% of a mean atom's volume. The solute is set against the supercell relaxed without it, which lies 0.02 eV above the undistorted crystal. This state has no moments, and no run started with one on the solute.", "On B the Zn would change the volume by +7.0 Å³, and has 6 B at 1.93 to 2.26 Å.", "With a vacancy of B at 2.74 Å, the Zn moves over half way into the empty site, and the cell lies 0.42 eV under the two apart. That can part into other defects than those two, so it isn't counted as a binding, though it may be bound.", "With a vacancy of B at 2.74 Å, a check fails. It seems to shift the Fermi level of so small a supercell, which can make its energy far too high. That bears only on the figures for a pair that doesn't count.", "No site between the atoms was calculated. Each cell was relaxed again after the Zn, or a lone vacancy's neighbour, had been pushed 0.3 Å off its place, so that no symmetry could hold it. That lowered the cell's energy by 0.09 eV for the lone Zn on Hf, 0.78 eV for the lone Zn on B, 0.46 eV for the pair with a vacancy of B at 2.74 Å and 1.41 eV for the lone vacancy of B, and the results above are for those forms. A lower form may still have been missed. Zero-point motion and the entropy of vibrations are left out."]}, "run_times": {"this_property": ["Choice of a supercell: 3 s on 16 vCPUs (AMD EPYC).", "r²SCAN single point (13 atoms, 12×12×12 k-mesh): 10 s on 4 vCPUs (AMD EPYC).", "r²SCAN single point, 2 runs (13 atoms, 12×12×12 k-mesh): 10 to 11 s each on 4 vCPUs (AMD EPYC).", "r²SCAN single point, 15 runs (6×6×6 k-mesh): from 16 s to 5.6 min (both of those: 104 atoms) on 16 vCPUs, summing to 52 min.", "r²SCAN relaxation in a fixed cell, 16 runs (3×3×3 k-mesh): from 13 s (104 atoms, 4 steps) to 4.8 min (103 atoms, 21 steps) on 16 vCPUs, summing to 25 min.", "Together these used 21 vCPU-hours.", "Its runs, timed or not, include those on the perfect crystal, but not any shared ones behind its elements' energies and its competing phases."]}}